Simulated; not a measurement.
{"formula": "HgMnBr3", "space_group": "C2/m", "property": "refractive index and optical absorption", "method": {"name": "r²SCAN+U+rVV10 by independent particles, moved to HSE06's gap, without excitons, local fields, phonons or spin–orbit coupling", "program": "dft", "known_error": "We have no test on magnets, and in our tests on 54 other crystals with direct gaps over 1.2 eV, it missed the refractive index measured below the gap by 3% on average."}, "notes": ["In a magnet one shift for all transitions is crude, and those within an ion's own shell, which colour many such crystals, are missing. If p, d or f levels of Hg form a band edge, spin–orbit coupling mixes them, which can brighten a weak or forbidden transition, though not one that parity forbids, and can shrink the spread between polarisations.", "The onsets share the error of HSE06's gap. We have no test on such magnets, and in our tests on 44 magnetic insulators of 3d metals HSE06 missed the measured gap by 0.7 eV on average.", "The remaining notes are on the crystal's structure and ground state.", "In our tests on five chlorides and bromides, the gap in r²SCAN with a U was up to 1.5 eV too narrow.", "r²SCAN+U+rVV10 can choose the wrong magnetic order, or give one to a crystal that really has none."], "values": {"refractive_index_at_long_wavelengths": 2.17, "electronic_permittivity": 4.69, "refractive_index_at_589_nm": 2.28, "refractive_index_at_589_nm_by_polarisation": {"at 26° from c": 2.08, "along b": 2.14, "at 20° from a": 2.58}, "birefringence_at_long_wavelengths": 0.382, "birefringence_at_589_nm": 0.501, "abbe_number": 13, "onset_of_direct_absorption_at_1_per_μm_eV": 3.28, "onset_above_band_gap_eV": 0.08, "onset_of_direct_absorption_at_10_per_μm_eV": 3.65, "direct_absorption_at_589_nm_per_μm": 0, "efficiency_of_an_ideal_solar_cell_0.5_μm_thick_by_direct_absorption_percent": 2.3}, "structure": {"cell": {"a": 12.132, "b": 5.484, "c": 8.393, "beta": 96.06}, "sites": [["Hg", "4i", 0.0953, 0, 0.445], ["Mn", "4i", 0.3581, 0, 0.0645], ["Br", "4i", 0.151, 0, 0.931], ["Br", "4i", 0.2955, 0, 0.3658], ["Br", "4i", 0.4406, 0, 0.7856]], "relaxed_in": "r²SCAN+U+rVV10 (U = 1.7 eV on Mn)", "starting_structure": "a calculated one from the Alexandria database"}, "ground_state": {"method": "r²SCAN+U+rVV10", "program": "dft", "energy_above_hull_meV_per_atom": 25, "magnetic_order": "antiferromagnetic"}, "notes_on_the_results": {"notes": ["Every transition is moved up by 0.70 eV, which makes the least direct gap 3.24 eV, as in HSE06. The band gap in HSE06 is 3.20 eV, and without phonons nothing is absorbed between the two.", "The transition across r²SCAN+U+rVV10's least direct gap is weak: its Kane energy 2|p|²/m is 0.36 eV, as a mean over polarisations. The first transition at that point whose mean Kane energy is 1 eV or more lies 0.62 eV higher.", "Some polarisation reaches 1 per μm at 3.24 eV, and at 3.65 eV all of them do, a spread of 0.41 eV. The first polarisation lies at 21° from c and the last at 4° from b, 85° apart.", "Up to 10 eV, the mean ε₂, smoothed by 0.1 eV, has peaks of 4.1 at 4.0 eV, 3.9 at 5.0 eV, 5.3 at 6.2 eV and 4.8 at 8.1 eV.", "Sunlight (AM1.5G) offers 1.1 mA/cm² above the band gap of 3.20 eV, of which a film 500 nm thick on a mirror, with no reflection at its front, absorbs 0.9. With only the radiative loss of a perfect absorber with that gap, a film's efficiency would be 2.3%."]}, "run_times": {"this_property": ["HSE06 single point with band energies (20 atoms, 12 k-points, bands at 5 k-points, spin-polarised): 81 s on 16 vCPUs (Intel Xeon).", "r²SCAN+U+rVV10 single point with independent-particle optics (20 atoms, 96 k-points, 231 bands, k·p interpolation between the k-points, spin-polarised): 6.5 min on 16 vCPUs (Intel Xeon).", "r²SCAN+U+rVV10 single point with independent-particle optics (20 atoms, 96 k-points, 1 k-point for the optics, 63 empty bands, spin-polarised): 97 s on 16 vCPUs (Intel Xeon).", "Together these used 2.5 vCPU-hours."]}}